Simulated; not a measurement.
{"formula": "CuMnVS4", "space_group": "Imma", "property": "Bader charges", "method": {"name": "r²SCAN, with Bader's analysis of the density", "program": "our DFT code", "known_error": "In our tests on over 100 crystals, our DFT code's and VASP's mean charges of an element differed by 0.01 e in the median, and by about 0.3 e at most, in perchlorates, where our DFT code's match a calculation with all the electrons."}, "notes": ["A Bader charge is not an oxidation state: in a salt it's usually smaller, and in an alloy it also counts how the atoms share the space.", "Our own script averages the atoms' charges, and gives any maximum of the density on a bond between two like atoms of a non-metal or metalloid to those atoms.", "Electrons between the atoms, as in an electride, count as an atom's unless the density has a maximum there.", "The remaining notes are on the crystal's structure and ground state.", "Without a U, r²SCAN can turn an insulating sulfide or selenide with moments into a metal, as r²SCAN did GaV₄S₈ in our tests, though most such metals had no gap in HSE06 either.", "r²SCAN can give a metal moments that are too large, or that the real one lacks, and can choose the wrong order."], "structure": {"cell": {"a": 6.812, "b": 7.051, "c": 10}, "sites": [["Cu", "4e", 0, 0.25, 0.6289], ["Mn", "4a", 0, 0, 0], ["V", "4c", 0.25, 0.25, 0.25], ["S", "8h", 0, 0.011, 0.241], ["S", "8i", 0.2371, 0.25, 0.0073]], "relaxed_in": "r²SCAN", "starting_structure": "a calculated one from the Alexandria database"}, "values": {"mean_charges_e": {"Cu": 0.63, "Mn": 1.34, "V": 1.55, "S": -0.88}, "mean_basin_volumes_Å3": {"Cu": 13.3, "Mn": 9.5, "V": 9.4, "S": 22.0}}, "ground_state": {"method": "r²SCAN", "program": "our DFT code", "energy_above_hull_meV_per_atom": 0, "magnetic_order": "ferromagnetic"}, "run_times": {"this_property": ["Our DFT code, r²SCAN single point with Bader charges (14 atoms, 384 k-points, spin-polarised): 49 s on 16 vCPUs (AMD EPYC)."]}}